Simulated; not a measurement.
{"formula": "Ba5Sr3", "space_group": "Pmm2", "property": "magnetic moments under pressure", "method": {"name": "r²SCAN, from cells of slightly less and more volume with the shape and atoms relaxed, at 0 K", "program": "dft", "known_error": "In our tests of r²SCAN on three strongly magnetic metals, the net moment's fall with pressure was within 12% of the measured one in two of them, but three times too small in YFe₂, and in 29 crystals whose d ln m/d ln V was 1 or more, another meta-GGA found no magnetic order in half, and typically differed by a factor of two in the rest."}, "caution": "Some of these results are doubtful; see the notes after them.", "structure": {"cell": {"a": 4.491, "b": 7.179, "c": 15.571}, "sites": [["Ba", "1a", 0, 0, 0], ["Ba", "1a", 0, 0, 0.4936], ["Ba", "1b", 0, 0.5, 0.8269], ["Ba", "1c", 0.5, 0, 0.7431], ["Ba", "1d", 0.5, 0.5, 0.0864], ["Sr", "1b", 0, 0.5, 0.3317], ["Sr", "1c", 0.5, 0, 0.2496], ["Sr", "1d", 0.5, 0.5, 0.5757]], "relaxed_in": "r²SCAN", "starting_structure": "a calculated one from the Alexandria database"}, "values": {"log_moment_slope_with_log_volume": null, "hydrostatic_bulk_modulus_GPa": 9.7}, "ground_state": {"method": "r²SCAN", "program": "dft", "energy_above_hull_meV_per_atom": 0, "magnetic_order": "ferromagnetic", "kind_of_order_is_decided_in_this_method": false}, "notes_on_the_results": {"notes": ["Those differ slightly, which adds to the error of any difference between the runs, and can by itself fail a check.", "With 2% less and more volume (steps of 0.02 in ln V), and the shape and atoms relaxed, in the same magnetic order, the pressure changes by +0.20 and −0.19 GPa, which is a bulk modulus of 9.7 GPa. Each 1% of volume changes a by 0.31%, b by 0.39% and c by 0.30%.", "The integral of the spin density's size, which is 0.69 μB per atom, changes by +0.24% when squeezed and by −0.32% when stretched, but some spins turn over, so no slope is given.", "The remaining notes are on the crystal's structure and ground state.", "The crystal's relaxation moved far from the starting structure.", "DFT often gives a metal weak moments that the real one lacks, so this one's may not be real."]}, "run_times": {"this_property": ["r²SCAN relaxation in a fixed cell, 6 runs (8 atoms, 216 k-points, spin-polarised): from 47 s (1 step) to 7.6 min (3 steps) on 16 vCPUs, summing to 23 min.", "r²SCAN relaxation in a fixed cell (8 atoms, 216 k-points, spin-polarised, 1 step): 8.0 min on 16 vCPUs (Intel Xeon).", "Together these used 8.1 vCPU-hours."]}}